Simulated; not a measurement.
{"formula": "BaWN3", "space_group": "C2/m", "property": "effective masses", "method": {"name": "r²SCAN without spin–orbit coupling or phonons, as the bare bands' conductivity masses, averaged over each edge's carriers at 300 K", "program": "The DFT code and BoltzTraP2 26.3.1", "known_error": "In our tests against HSE06 with spin–orbit coupling, r²SCAN's mean masses were 8% off for the electrons of 12 semiconductors and 13% off for the holes of nine, which were mostly too light."}, "notes": ["A carrier's mass is the harmonic mean over directions.", "The distance to the next band is the least at one k-point, among the states within 0.1 eV of the edge.", "Spin–orbit coupling on its heavy atoms can change the masses markedly.", "Coordinates of k are in the reciprocal axes of the conventional cell.", "The remaining notes are on the crystal's structure and ground state.", "The gap in r²SCAN is typically 20 to 30% too narrow, by our tests."], "caution": "Some of these results are doubtful; see the notes after them.", "values": {"electron_mass_mₑ": 2.8, "electron_masses_by_direction_mₑ": {"along b": 1.1, "at 13° from [10−1]": 11, "at 28° from [101]": 21}, "electron_density_of_states_mass_mₑ": 5.9, "effective_density_of_conduction_states_at_300_K_per_cm3": 3.6e+20, "conduction_bottom_at": "near k = (0.37, 0, 0.18)", "distance_to_the_next_conduction_band_eV": 0.68, "hole_mass_mₑ": 2.1, "hole_masses_by_direction_mₑ": {"at 15° from [10−1]": 1.2, "along b": 3.1, "at 26° from [101]": 4.0}, "hole_density_of_states_mass_mₑ": 3.6, "effective_density_of_valence_states_at_300_K_per_cm3": 1.7e+20, "valence_top_at": "near k = (0.5, 0, −0.2)", "distance_to_the_next_valence_band_eV": 0.17}, "structure": {"cell": {"a": 13.848, "b": 3.894, "c": 6.499, "beta": 105.52}, "sites": [["Ba", "4i", 0.1025, 0, 0.312], ["W", "4i", 0.3396, 0, 0.1194], ["N", "4i", 0.1903, 0, 0.9794], ["N", "4i", 0.3573, 0, 0.4014], ["N", "4i", 0.4656, 0, 0.0536]], "relaxed_in": "r²SCAN", "starting_structure": "a calculated one from the Materials Project"}, "ground_state": {"method": "r²SCAN", "program": "dft", "energy_above_hull_meV_per_atom": 46, "magnetic_order": "none"}, "notes_on_the_results": {"notes": ["HSE06 puts the conduction bottom near k = (0.67, 0, 0.2), so the electrons' masses may differ from these.", "The remaining notes are on the crystal's structure and ground state.", "Another structure of this formula, one from the Materials Project in space group P2_1/c, lies 9 meV per atom below the crystal."]}, "run_times": {"this_property": ["r²SCAN single point with band energies, 2 runs (10 atoms, 72 k-points): 6 s (bands at 1 k-point) and 12 s (bands at 95 k-points) on 4 vCPUs (AMD EPYC).", "r²SCAN single point with band energies, 4 runs (10 atoms, 72 k-points): from 6 s (bands at 270 k-points) to 9 s (bands at 320 k-points) on 16 vCPUs (AMD EPYC), summing to 29 s.", "BoltzTraP2, band interpolation and Boltzmann transport (10 atoms, 3 bands, 615 irreducible k-points): 11 s on 4 vCPUs (AMD EPYC).", "Together these used 9.7 vCPU-minutes."]}}